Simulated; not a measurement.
{"formula": "Rb2AuInBr6", "space_group": "P1", "property": "Bader charges", "method": {"name": "r²SCAN+rVV10, with Bader's analysis of the density", "program": "our DFT code", "known_error": "In our tests on over 100 crystals, our DFT code's and VASP's mean charges of an element differed by 0.01 e in the median, and by about 0.3 e at most, in perchlorates, where our DFT code's match a calculation with all the electrons."}, "notes": ["Sites are numbered by element in the order of the structure's list, and are given only where an element's atoms differ by 0.05 e or more.", "A Bader charge is not an oxidation state: in a salt it's usually smaller, and in an alloy it also counts how the atoms share the space.", "Our own script averages the atoms' charges, and gives any maximum of the density on a bond between two like atoms of a non-metal or metalloid to those atoms.", "The values leave out spin–orbit coupling.", "The remaining notes are on the crystal's structure and ground state.", "In our tests on compounds of Rh, Ir, Pd, Pt or Au with oxygen or a halogen, the gap in r²SCAN+rVV10 was typically 30 to 50% narrower than HSE06's, which may itself be too wide."], "caution": "The crystal's structure or ground state is in some doubt; see the notes after the results.", "values": {"mean_charges_e": {"Rb": 0.87, "Au": 0.17, "In": 1.49, "Br": -0.57}, "charges_of_unlike_sites_e": {"Br1": -0.63, "Br2": -0.46, "Br3": -0.63, "Br4": -0.45, "Br5": -0.62, "Br6": -0.61}, "mean_basin_volumes_Å3": {"Rb": 29.4, "Au": 29.3, "In": 15.6, "Br": 37.7}}, "structure": {"cell": {"a": 7.605, "b": 7.666, "c": 7.789, "alpha": 61.67, "beta": 63.19, "gamma": 59.08}, "sites": [["Rb", "1a", 0, 0, 0], ["Rb", "1a", 0.5475, 0.4854, 0.4721], ["Au", "1a", 0.2783, 0.0228, 0.2338], ["In", "1a", 0.7766, 0.706, 0.7439], ["Br", "1a", 0.0665, 0.4461, 0.539], ["Br", "1a", 0.0329, 0.9663, 0.5659], ["Br", "1a", 0.4904, 0.5385, 0.9619], ["Br", "1a", 0.5261, 0.0639, 0.9019], ["Br", "1a", 0.5976, 0.9772, 0.4463], ["Br", "1a", 0.9594, 0.5242, 0.0365]], "relaxed_in": "r²SCAN+rVV10", "starting_structure": "a calculated one from the Alexandria database"}, "ground_state": {"method": "r²SCAN+rVV10", "program": "our DFT code", "energy_above_hull_meV_per_atom": 52, "magnetic_order": "none"}, "notes_on_the_results": {"notes": ["The remaining notes are on the crystal's structure and ground state.", "The crystal's relaxation moved far from the starting structure."]}, "run_times": {"this_property": ["Our DFT code, r²SCAN+rVV10 single point with Bader charges (10 atoms, 5×5×5 k-mesh): 27 s on 16 vCPUs (Intel Xeon)."]}}